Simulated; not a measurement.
{"formula": "SrSO4", "space_group": "Pnma", "property": "relaxed structure and ground state", "method": {"name": "r²SCAN", "program": "ABINIT 10.8.3", "in_general": "The crystal is relaxed with density functional theory in ABINIT, a plane-wave PAW code, using r²SCAN, a meta-GGA functional, with spin. DFT starts from a learned potential's guess (PET-MAD or PET-OMat) where that lies near the starting structure, and from the starting structure too where the guess goes far. A few collinear magnetic orders are tried wherever a moment survives, and the relaxation keeps the starting symmetry unless such an order lowers it. All this is at 0 K, for perfectly ordered crystals, without zero-point energy, spin–orbit coupling, a Hubbard U or long-range dispersion forces. ABINIT's PAW files are the JTH set, which was made with PBE.", "caveats": ["With this program's PAW files, the formation energies of some oxides, nitrides and fluorides lay 0.04 to 0.07 eV per atom from another program's in tests."]}, "values": {"volume_Å3_per_atom": 12.82, "density_g_per_cm3": 3.96, "formation_energy_eV_per_atom": -2.398, "band_gap_eV": 6.99, "least_direct_gap_eV": 7.06, "magnetic_order": "none"}, "structure": {"cell": {"a": 8.354, "b": 5.355, "c": 6.88}, "sites": [["Sr", "4c", 0.184, 0.25, 0.157], ["S", "4c", 0.0626, 0.25, 0.684], ["O", "4c", 0.1948, 0.25, 0.5417], ["O", "4c", 0.4054, 0.25, 0.9096], ["O", "8d", 0.0778, 0.025, 0.8102]], "relaxed_in": "r²SCAN", "starting_structure": "a measured one from the Crystallography Open Database", "before_relaxation": {"space_group": "Pnma", "cell": {"a": 8.355, "b": 5.346, "c": 6.867}, "sites": [["Sr", "4c", 0.1839, 0.25, 0.1582], ["S", "4c", 0.062, 0.25, 0.685], ["O", "4c", 0.1929, 0.25, 0.5418], ["O", "4c", 0.4048, 0.25, 0.9077], ["O", "8d", 0.0778, 0.0256, 0.8107]]}}, "measured": ["Measured at an unlisted temperature: a = 8.355 Å, b = 5.346 Å and c = 6.867 Å (Jacobsen et al., The Canadian Mineralogist 36, 1053, 1998; COD 9004483). The relaxed volume is 0.3% larger. In the measured cell, the relaxed fractional coordinates put every atom within 0.02 Å of its measured place."], "notes_on_the_results": {"notes": ["Relaxed SrSO₄: space group Pnma, 24 atoms in the primitive cell, 12.82 Å³ per atom, 3.96 g/cm³", "Neighbours: Sr has 10 O at 2.51 to 2.97 Å [2 more O at 3.28 Å]. S has 4 O (1 at 1.46, 1 at 1.48 and 2 at 1.49 Å). O1 has 1 S at 1.48 Å and 3 Sr (1 at 2.65 and 2 at 2.97 Å). O2 has 1 S at 1.46 Å and 1 Sr at 2.51 Å. O3 has 1 S at 1.49 Å and 3 Sr (1 at 2.65, 1 at 2.69 and 1 at 2.82 Å).", "Formation energy: −2.398 eV per atom, from fcc Sr (space group Fm-3m, ferromagnetic in r²SCAN, unlike the real metal; the moments lower it by about 8 meV per atom), orthorhombic S₈ (space group Fddd) and O₂ molecules.", "Magnetism: no moments survive from a start with parallel spins.", "Band gap (r²SCAN): 6.99 eV, indirect, from a point near k = (0, 0, 0.3) to Γ. At their nearest, the two edges' k-points lie 0.27 Å⁻¹ apart. The least direct gap is 7.06 eV, at Γ. Here k is in the reciprocal axes of the conventional cell."]}, "run_times": {"this_calculation": ["ABINIT, r²SCAN single point, 2 runs (24 atoms): 4.6 min (72 k-points) and 5.3 min (24 k-points, spin-polarised, light settings) on 16 vCPUs (Intel Xeon).", "The learned potential PET-OMat, finite-difference Hessian to precondition DFT's relaxation (24 atoms): 11 s on 4 vCPUs (AMD EPYC).", "ABINIT, r²SCAN relaxation (24 atoms, 24 k-points, 3 steps): 8.5 min on 16 vCPUs (Intel Xeon).", "ABINIT, r²SCAN single point with band energies (24 atoms, 36 k-points, bands at 104 k-points): 9.0 min on 16 vCPUs (Intel Xeon).", "Together these used 7.3 vCPU-hours."]}}